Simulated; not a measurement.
{"formula": "NaLiSe", "space_group": "Pnma", "property": "dielectric response", "method": {"name": "r²SCAN perturbation theory, at 0 K", "program": "dft", "known_error": "In our tests against measurements, in r²SCAN, electronic permittivities of main-group and closed-shell compounds were typically 4% too high (65 crystals), and static ones under 20 were 4% off (85, mostly measured at room temperature)."}, "notes": ["The indices and the reflectance, at normal incidence, hold well below the gap and above the vibrations, and the polarisability is by Clausius and Mossotti's relation. A single permittivity is a mean over directions, and the single index and the reflectance follow from the mean electronic permittivity. The principal indices are listed lowest first, and the birefringence is their spread.", "Tensors have x along a and y in the plane of a and b, and a Born tensor is that of the atom at its site's listed position, with a row for each direction of the field.", "The listed frequencies are harmonic, at Γ and transverse, with each degenerate set given once. Stability away from Γ wasn't calculated.", "The remaining notes are on the crystal's structure and ground state.", "The gap in r²SCAN is typically 20 to 30% too narrow, by our tests."], "values": {"static_permittivity": 9.46, "electronic_permittivity": 4.15, "ionic_permittivity": 5.31, "refractive_index": 2.04, "principal_refractive_indices": [2.028, 2.039, 2.044], "birefringence": 0.016, "reflectance_below_the_gap": 0.117, "electronic_polarisability_Å3_per_formula_unit": 7.15, "static_permittivity_tensor": [[9.26, 0, 0], [0, 8.95, 0], [0, 0, 10.2]], "electronic_permittivity_tensor": [[4.16, 0, 0], [0, 4.11, 0], [0, 0, 4.18]], "born_charges_e": [{"site": "Na", "mean": 1.11, "tensor": [[1.13, 0, 0], [0, 1.12, 0], [0.04, 0, 1.09]]}, {"site": "Li", "mean": 0.93, "tensor": [[0.9, 0, 0.06], [0, 0.93, 0], [0.03, 0, 0.97]]}, {"site": "Se", "mean": -2.05, "tensor": [[-2.03, 0, -0.12], [0, -2.05, 0], [-0.17, 0, -2.06]]}], "infrared_active_frequencies_cm-1": [104, 118, 138, 145, 151, 160, 182, 273, 309, 325, 355, 370], "permittivity_that_each_adds": [0.24, 0.02, 0.45, 1.35, 1.27, 0.81, 0.08, 0.39, 0.22, 0.35, 0.11, 0.03], "other_optical_frequencies_cm-1": [79, 90, 96, 108, 116, 124, 135, 144, 144, 147, 150, 160, 164, 185, 303, 308, 315, 318, 336, 343, 361], "highest_polar_longitudinal_frequency_cm-1": 381}, "structure": {"cell": {"a": 7.143, "b": 4.241, "c": 7.718}, "sites": [["Na", "4c", 0.0149, 0.25, 0.1833], ["Li", "4c", 0.1428, 0.25, 0.5715], ["Se", "4c", 0.2777, 0.25, 0.8926]], "relaxed_in": "r²SCAN", "starting_structure": "a calculated one from the Materials Project"}, "ground_state": {"method": "r²SCAN", "program": "dft", "energy_above_hull_meV_per_atom": 0, "magnetic_order": "none"}, "notes_on_the_results": {"notes": ["Of the 5.31 that the ions add to the mean permittivity, 1.35 comes from the vibration at 145 cm⁻¹ (kinetic energy 74% Na and 24% Se), 1.27 from that at 151 cm⁻¹ (77% Na and 23% Se) and 0.81 from that at 160 cm⁻¹ (61% Na and 37% Se). The lowest vibration that adds 0.1 or more is at 104 cm⁻¹ (88% Se), and adds 0.24. The polar vibrations' mean frequency, weighted by what each adds and taken over inverse squares, is 158 cm⁻¹.", "The lowest optical vibration's kinetic energy is 87% Se and 11% Na, and the highest one's 94% Li.", "The structure's symmetry forbids piezoelectricity."]}, "run_times": {"this_property": ["r²SCAN DFPT Γ-point phonons, permittivity and Born charges with their ground state (12 atoms, 54 k-points, further k-points of its own for the field's response): 29 s on 16 vCPUs (AMD EPYC)."]}}